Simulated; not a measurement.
{"formula": "ScZn", "space_group": "Pnma", "property": "electric field gradients and quadrupole couplings", "method": {"name": "r²SCAN", "program": "dft", "known_error": "In our tests on 74 crystals, none a known magnet or with a U, 83 quadrupole couplings lay typically 10% from the measured ones, but small ones can be far off, and in four salts with nearly degenerate d orbitals Fe's Mössbauer splittings were mostly 1.6 to 3 times too large."}, "notes": ["The gradients are for atoms at rest. Vzz is the tensor's principal value of largest size. A coupling is the size of eQVzz/h, for the isotope's tabulated quadrupole moment Q (Stone, IAEA, INDC(NDS)-0833, 2021). A site's number counts its element's sites in the structure's order.", "The gradients are those of the magnetic state, whose order, uneven filling of the orbitals or slight distortion can give a site a gradient or an asymmetry that the structure's symmetry forbids. Where it makes a site's atoms differ, the largest is given. An NQR line leaves out the hyperfine field of that order, which would split it."], "caution": "Some of these results are doubtful; see the notes after them.", "structure": {"cell": {"a": 10.967, "b": 4.659, "c": 5.752}, "sites": [["Sc", "4c", 0.0484, 0.25, 0.1786], ["Sc", "4c", 0.3249, 0.25, 0.9498], ["Zn", "4c", 0.098, 0.25, 0.6887], ["Zn", "4c", 0.3095, 0.25, 0.4414]], "relaxed_in": "r²SCAN", "starting_structure": "a calculated one from the Alexandria database"}, "values": {"sites": {"Sc1": {"Vzz_1e21_V_per_m2": -1.42, "asymmetry": 1.0, "isotope": "45Sc", "quadrupole_coupling_size_MHz": 7.55, "highest_NQR_line_MHz": 1.45}, "Sc2": {"Vzz_1e21_V_per_m2": -1.04, "asymmetry": 0.89, "Vzz_axis": "at 80° to its shortest bond (to Zn)", "isotope": "45Sc", "quadrupole_coupling_size_MHz": 5.52, "highest_NQR_line_MHz": 1.08}, "Zn1": {"Vzz_1e21_V_per_m2": -0.79, "asymmetry": 0.76, "isotope": "67Zn", "quadrupole_coupling_size_MHz": 2.33, "highest_NQR_line_MHz": 0.64}, "Zn2": {"Vzz_1e21_V_per_m2": -1.72, "asymmetry": 0.86, "isotope": "67Zn", "quadrupole_coupling_size_MHz": 5.08, "highest_NQR_line_MHz": 1.37}}}, "ground_state": {"method": "r²SCAN", "program": "dft", "energy_above_hull_meV_per_atom": 45, "magnetic_order": "ferromagnetic", "kind_of_order_is_decided_in_this_method": false}, "notes_on_the_results": {"notes": ["At Zn1 and Zn2, a coarser mesh of k-points may change the gradient by up to a quarter, or by 0.04 × 10²¹ V/m² where it is small.", "Where the asymmetry is near 1, Vzz's sign and axis say little.", "The remaining notes are on the crystal's structure and ground state.", "The crystal lies 45 meV per atom above another structure of this formula, a measured one (COD 1527719) in space group Pm-3m.", "The magnetic order is undecided, since the lowest states are too close to rank with confidence. DFT often gives a metal weak moments that the real one lacks, so this one's may not be real."]}, "run_times": {"this_property": ["r²SCAN single point with electric field gradients, 2 runs (16 atoms, spin-polarised): 1.9 min (336 k-points) and 2.1 min (640 k-points) on 16 vCPUs (Intel Xeon)."]}}